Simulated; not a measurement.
{"step": "Cu(P(CH3)3)(acac)* + H* → Cu(P(CH3)3)* + Hacac*", "covered_by": "H*, 30 in the cell, or 16.4 a nm²", "abbreviations": {"Hacac": "acetylacetone (enol), C5H8O2", "acac": "acetylacetonate, C5H7O2"}, "face": "θ-CuAl₂(001)", "about": "Part of a network of reactions for the thermal atomic layer deposition of CuAl2 on itself. The slab was cut from the crystal at rev-vdW-DF2's lattice (a = 6.044, c = 4.870 Å), and is 7.1 Å thick, with its lowest 55% of atoms held and Al outermost. In rev-vdW-DF2 it had the lowest surface energy of 29 endings of 9 low-index faces that aren't polar, each in its smallest cell, at chemical potentials midway between those of the film's equilibria with its two neighbouring solids. In rev-vdW-DF2's tests of this slab with Cl, CO and an adatom, a finer k-mesh than the energies' moved an energy of adsorption by up to 0.07 eV (5.8%), a wider cell (where the site was the same) by 0.02 eV (1.8%), and more held layers by 0.10 eV (8.0%), where the percentages are of those energies' mean size. The film is taken to be this form of the crystal, though it may grow in another, or be amorphous.", "method": "Plane-wave PAW DFT in our DFT code. rev-vdW-DF2 made the structures and vibrations, from starts that learned potentials proposed, and r²SCAN+rVV10, optB88-vdW and RPBE are single points on those structures. optB88-vdW is close kin to rev-vdW-DF2, so their agreement shows little. RPBE has no dispersion, so it binds large fragments too weakly, to the slab and to each other. A star marks what is adsorbed. Energies are electronic, with no zero-point energy unless they say so. PET-MAD ran with D3 dispersion. The slab is Al80Cu30, with its lowest 60 atoms held, in a cell of 1.83 nm² by 25 Å, with a dipole correction. Its k-mesh is 2×2 shifted for structures and 3×3 for energies, which are extrapolated from a Gaussian smearing of 0.2 eV. Each energy had a search for lower electronic states. rev-vdW-DF2's also tested for a magnet, and the other methods have spin only where it found one. In a bond or a structure the slab's atoms are marked (s) and the layer's (l), and z is from the slab's highest atom under the layer alone. Atoms count as bonded within 1.22 times the sum of their covalent radii plus 0.1 Å, and hollows of different stacking aren't told apart. Wavenumbers are with the slab held still, so by the reduced mass the stretch of a bond to one of its atoms is too low, by up to about half where that atom is much the lighter. The layer is held still too, so the stretch of a heavy atom's bond to one of its light atoms can be several times too low. The layer's copies are spectators, and whatever the equation names is added to them. Every structure has that same count, which stay whole on the slab but are arranged anew, and its energy is taken against the layer alone, as its own search arranged it, which needn't be the lowest way. What is added can squeeze the spectators into the rest of a small cell, which can cost more than on a wide face at this coverage. Only a metal atom that is added, bare or in a complex, may bond to spectators, and not if one of its ligands is their like. Any other bond to one counts as another species, and so as another step. Whether such a layer would form, or last at a process's temperature, isn't tested here. Each reactant and product is at its lowest found, in a cell of its own with the whole layer. But Cu(P(CH3)3)(acac)* was sought by landing the free molecule, so a lower form may lie behind a barrier. A path may pass through such a form, and the values still count from the given one.", "the_layer_alone_in_rev-vdW-DF2": {"copies_by_their_bonds": {"H to 1 Al": 14, "H to 2 Al": 14, "H to 1 Al and 1 Cu": 2}, "copies_under_a_slab_atom": 4, "it_rebuilds_the_face": "It moves atoms of the slab by up to about 1.4 Å."}, "search": "The learned potential PET-MAD began 32 scans, tried tops in 80 further arrangements of the spectators, and refined the lowest. Another search began from a low pose of Cu(P(CH3)3)(acac)* that DFT had relaxed. DFT tried only the lowest few paths, and a lower one may exist. Moves between sites, of the spectators too, are taken to be faster than the step.", "known_errors": ["Against 15 barriers of small molecules on Ru, Rh, Ir and NiAl, derived from measurements (three are those of functionals that match molecular beams, one of them RPBE), the mean absolute error was 0.41 eV (46% of the mean size) in rev-vdW-DF2, 0.50 (55%) in r²SCAN+rVV10, 0.35 (39%) in optB88-vdW and 0.16 (18%) in RPBE. On average rev-vdW-DF2 put the 7 from the gas 0.56 eV (77%) too low, the 5 splittings on the surface 0.29 eV (31%) too low and the 3 recombinations 0.28 eV (22%) too high. In rev-vdW-DF2, 29 differences between them of over 0.2 eV (0.87 on average) were 58% off, and 86% had the right sign. So rev-vdW-DF2 missed our pass mark (0.2 eV and 25%, with differences under 50% off and 85% right in sign). RPBE met it. Trends between faces are barely tested. No measured case had a halogen, a precursor or a large ligand, or was on Mo or a silicide.", "In all 26 whole reactions that were checked against tabulated enthalpies (of metal halides, carbonyls and RuO₄), all four methods put the way from the gaseous precursor to the film too far uphill, by a mean 1.6 to 1.9 eV a molecule (47% to 57% of the mean size). Their spread doesn't show this error, and how it's shared among the steps is unknown.", "That check is of clean faces. Among spectators only two values were checked, water's binding among O on Ru and CO's barrier to burning among O on Rh (with 0.44 of a layer, against the measured 0.5), and the mean absolute error was 0.18 eV (20% of the mean size) in rev-vdW-DF2, 0.33 (37%) in r²SCAN+rVV10, 0.18 (21%) in optB88-vdW and 0.27 (30%) in RPBE. These are too few for a pass.", "A lower arrangement may exist. A fragment that is no step's reactant has seldom had such a start.", "Of 161 random states and tops on covered faces, a search twice as long from another seed found one lower by over 0.1 eV for 29 (18%), by 1.12 eV at most, and only a higher one for 25. It found one for 1 of the 2 that had none.", "In 14 random cases with no spin in the narrower cells, VASP's r²SCAN+rVV10 gave the saddles' heights over their two ends within 0.008 eV of this program's on average (1.0% of their mean size), and 0.04 eV at worst."], "outcome": "The top is a saddle that was converged on DFT's forces, with a negative curvature along its mode. DFT relaxations from its two sides gave the structures before and after it. Those could stop at 0.05 eV/Å, so either may be a shelf and no true minimum. It's the highest point of a path of several stages, not all of which DFT followed. The saddle's mode hardly changes the reacting Cu–O or O–H distance, so it's mainly another motion, such as a turn, a slide or an approach to the slab.", "top_above_the_reactants_eV": {"covered": {"rev-vdW-DF2": 2.07, "r²SCAN+rVV10": 2.39, "optB88-vdW": 2.24, "RPBE": 1.83, "range": "0.56 eV, 26% of their mean size (0.32 eV without RPBE)"}}, "rates": {"about": "By transition-state theory, at kT/h over the highest in free energy of the top and the two sides, with no tunnelling, diffusion or count of equivalent paths. Where two fragments meet, a constant is per site, and is to be multiplied by both coverages. The adsorbate's atoms vibrate harmonically on a rigid slab, with imaginary modes and those under 50 cm⁻¹ raised to that, which understates the entropy of what is loosely bound. They leave out the layer's own vibrations and the entropy of its arrangements. The products apart have no energy here, so no rise to them is counted.", "°C": [200, 300, 400], "forward": {"rev-vdW-DF2_zero_point_change_to_the_top_eV": 0.05, "rev-vdW-DF2_prefactor_over_the_top_at_300_°C_per_s": "3.6e+13", "log10_rate_constant_per_s": {"rev-vdW-DF2": [-9.1, -5.1, -2.2], "r²SCAN+rVV10": [-12.5, -7.9, -4.7], "optB88-vdW": [-10.9, -6.6, -3.6], "RPBE": [-6.5, -3.0, -0.5], "range": [6.0, 4.9, 4.2], "range_without_RPBE": [3.4, 2.8, 2.5]}}}, "in_rev-vdW-DF2": {"apart": {"Cu(P(CH3)3)(acac)*": "Cu to 4 Al and 1 Cu; C to 1 Al; O to 2 Al; O to 1 Al; Cu to a spectator's H", "H*": "H to 1 Al and 1 Cu"}, "along_the_path": {"before": {"eV_against_the_top_on_the_structures_mesh": -1.1, "parting_Cu1–O15_Å": 2.37, "forming_O7–H29_Å": 0.98, "bonded": "Cu to 4 Al and 1 Cu; C to 1 Al; O to 1 Al (×2); Cu to a spectator's H"}, "top": {"eV_against_the_top_on_the_structures_mesh": 0.0, "parting_Cu1–O15_Å": 2.37, "forming_O7–H29_Å": 1.01, "bonded": "Cu to 4 Al and 1 Cu; C to 1 Al; O to 1 Al (×2); Cu to a spectator's H"}, "after": {"eV_against_the_top_on_the_structures_mesh": -1.08, "parting_Cu1–O15_Å": 2.68, "forming_O7–H29_Å": 1.02, "bonded": "Cu to 3 Al and 1 Cu; C to 1 Al; O to 1 Al (×2); Cu to a spectator's H"}}, "at_the_top": {"bonds_to_the_slab_Å": {"Cu1–Cu(s)": [2.47], "Cu1–Al(s)": [2.54, 2.6, 2.65, 2.85], "C6–Al(s)": [2.06], "O7–Al(s)": [1.91], "O15–Al(s)": [1.78]}, "own_bonds_Å": {"C2–C6": 1.51, "C6–O7": 1.56, "C6–C8": 1.48, "C8–C10": 1.35, "C10–C11": 1.5, "C10–O15": 1.36, "Cu1–P20": 2.23, "C16–P20": 1.83, "P20–C21": 1.83, "P20–C25": 1.83}, "bader_charge_e": "not given, as its basins were doubtful", "work_function_eV": {"the_layer_alone": 5.38, "with_it": 3.88}, "wavenumbers_cm-1": "343i 36 60 70 96 100 105 113 120 134 141 160 180 185 203 208 219 222 225 236 237 244 254 265 283 325 342 361 384 471 498 583 609 655 671 719 723 770 776 828 833 878 936 938 942 946 986 1007 1012 1064 1148 1171 1270 1275 1294 1313 1346 1357 1373 1396 1404 1406 1410 1413 1414 1415 1418 1425 1441 1635 2890 2913 2928 2933 2937 2945 2988 2992 3010 3012 3014 3022 3024 3029 3033 3051 3063", "to_the_nearest_spectators_Å": ["Cu1–H(l) 1.68", "H17–H(l) 2.05", "H23–H(l) 2.18"], "structure_Å": "Cu1 0.00 0.00 0.45; C2 -2.38 4.50 1.66; H3 -3.19 4.77 0.98; H4 -2.70 3.65 2.28; H5 -2.22 5.36 2.32; C6 -1.08 4.17 0.94; O7 -1.39 2.96 0.01; C8 0.00 3.88 1.90; H9 0.00 4.56 2.75; C10 1.00 2.97 1.86; C11 2.07 2.90 2.90; H12 2.27 1.86 3.19; H13 3.02 3.28 2.49; H14 1.82 3.49 3.79; O15 1.12 2.04 0.87; C16 -2.49 0.20 2.97; H17 -3.29 -0.09 2.27; H18 -2.74 -0.15 3.98; H19 -2.41 1.30 2.98; P20 -0.90 -0.51 2.43; C21 -1.12 -2.31 2.63; H22 -1.40 -2.54 3.67; H23 -1.90 -2.68 1.96; H24 -0.17 -2.82 2.39; C25 0.22 -0.07 3.81; H26 1.22 -0.46 3.61; H27 0.28 1.03 3.89; H28 -0.17 -0.48 4.75; H29 -1.07 3.27 -0.90; Cu(s) 0.08 0.26 -2.01; Al(s) -1.87 1.30 -0.80; Al(s) 1.44 2.08 -0.88; Al(s) -1.38 -1.52 -1.22; Al(s) 1.84 -1.12 -0.90; Al(s) -0.56 5.40 -0.64; H(l) 1.54 -0.62 0.73; H(l) -4.71 -0.42 0.83; H(l) -3.77 -3.11 0.90"}}, "notes": ["Some of the clean face's values are from a cell of another width.", "The clean face's top is no saddle."], "doubts": ["Some of these results are doubtful; see the notes after them."], "notes_on_the_results": {"doubts": ["Cu(P(CH3)3)(acac)*, with the layer, moves an atom of the slab by about 1.7 Å, so it doesn't simply lie on the face as that was cut.", "Cu(P(CH3)3)(acac)* is 0.26 eV higher in rev-vdW-DF2 in the lowest pose found with no bond past the usual limit.", "In rev-vdW-DF2 1 of 6 starts of Cu(P(CH3)3)(acac)* didn't stay as they were. The lowest of those became Cu(P(CH3)3)* + acac*, 0.14 eV above the given state, which may be short-lived.", "On PET-MAD 27 of 112 starts of Cu(P(CH3)3)(acac)* broke up, so it may split where it reaches the slab, as most of those starts put it in a ready hole in the layer. Its state is only the lowest that stayed whole.", "H*, with the layer, moves an atom of the slab by about 1.59 Å, so it doesn't simply lie on the face as that was cut.", "The top, with the layer, moves an atom of the slab by about 1.69 Å, so it doesn't simply lie on the face as that was cut.", "The new bond has already formed in the minimum before this top. DFT didn't follow the way there, so the barrier may be too low."]}, "run_times": ["a search for a fragment's layers with the learned potential PET-MAD (153 atoms): 3,264 s on 16 vCPUs (AMD EPYC).", "anneals by molecular dynamics, and relaxations with a learned potential, and not DFT (140 atoms): 100 s on one shared H100.", "relaxations with a learned potential, and not DFT (140 atoms): 2 s on one shared H100.", "rev-vdW-DF2 relaxation of a slab in our DFT code, 5 runs (140 atoms): 81 to 258 s each on 16 vCPUs (AMD EPYC, Intel Xeon).", "rev-vdW-DF2 single point on a slab in our DFT code, with a search for lower electronic states, 4 runs (140 to 169 atoms): 32 to 380 s each on 16 vCPUs (AMD EPYC, Intel Xeon).", "a search for a fragment's poses with the learned potential PET-MAD (138 atoms): 2,880 s on 16 vCPUs (AMD EPYC).", "a search for a step's saddles with the learned potential PET-MAD, 3 runs (139 to 169 atoms): 3,063 to 8,721 s each on 16 vCPUs (AMD EPYC, Intel Xeon).", "a search for a fragment's poses among spectators with the learned potential PET-MAD (168 atoms): 4,765 s on 16 vCPUs (AMD EPYC).", "rev-vdW-DF2 search for a saddle and its ends in our DFT code, with the learned potential PET-MAD choosing the steps, 3 runs (169 atoms): 1,857 to 3,895 s each on 16 vCPUs (AMD EPYC, Intel Xeon).", "r²SCAN+rVV10 single point on a slab in our DFT code, with a search for lower electronic states, 2 runs (140 to 169 atoms): 163 to 352 s each on 16 vCPUs (AMD EPYC, Intel Xeon).", "optB88-vdW single point on a slab in our DFT code, with a search for lower electronic states, 2 runs (140 to 169 atoms): 136 to 181 s each on 16 vCPUs (AMD EPYC, Intel Xeon).", "RPBE single point on a slab in our DFT code, with a search for lower electronic states, 2 runs (140 to 169 atoms): 58 to 99 s each on 16 vCPUs (AMD EPYC).", "rev-vdW-DF2 force constants of an adsorbate by finite differences in our DFT code, 5 runs (169 atoms): 775 to 1,544 s each on 16 vCPUs (AMD EPYC, Intel Xeon)."]}